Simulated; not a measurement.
{"formula": "Ca3AlN3", "space_group": "P2_1/c", "property": "relaxed structure and formation energy", "method": {"name": "r²SCAN", "program": "dft", "known_error": "On compounds other than oxides and halides in our tests, it missed measured formation enthalpies by 0.06 eV per atom and volumes by 1.6% on average. Its competing phases and elements may have used any of our builds. Put on one zero, their energies agreed within 0.13 meV per atom in nine of ten, but about one magnetic run in fifty ended in another state."}, "notes": ["A learned potential took the relaxation's first steps, and DFT finished it. No distortion of lower symmetry was looked for, except any that an order of spins or orbitals brings, so the crystal may be unstable against one.", "The hull is built from a list of measured and predicted phases of these elements, in the same method. Most of those were relaxed by a learned potential and then loosely by DFT, which in a few left the potential's cell as it was.", "A label such as Ca1 counts that element's sites, in the structure's order.", "The formation energy is relative to fcc Ca, fcc Al and N₂ molecules.", "The gap in r²SCAN is typically 20 to 30% too narrow, by our tests."], "values": {"formation_energy_eV_per_atom": -1.209, "energy_above_hull_meV_per_atom": 0, "cohesive_energy_eV_per_atom": 4.67, "band_gap_eV": 3.1, "gap_is_direct": false, "least_direct_gap_eV": 3.23, "density_g_per_cm3": 3.09, "volume_Å3_per_atom": 14.54, "magnetic_order": "none", "dimensions_of_bonding": 3, "is_polar": false, "nearest_neighbours_Å": {"Al–N": 1.88, "Ca–N": 2.29}, "neighbours": {"Ca1": "5 N at 2.35 to 2.79 Å [distorted CaN₅ square pyramid; 1 more N at 3.27 Å]", "Ca2": "5 N at 2.29 to 2.79 Å [distorted CaN₅ square pyramid]", "Ca3": "6 N at 2.42 to 3.16 Å, 4 Ca at 3.01 to 3.20 Å and 1 Al at 3.10 Å [CaN₆ octahedron, uneven bonds, angles 64 to 110°]", "Al": "4 N at 1.88 to 1.95 Å and 1 Al at 2.66 Å [AlN₄ tetrahedron, angles 93 to 123°]", "N1": "2 Al at 1.92 and 1.95 Å (87° apart) and 4 Ca at 2.35 to 2.72 Å", "N2": "1 Al at 1.90 Å and 6 Ca at 2.40 to 2.79 Å", "N3": "1 Al at 1.88 Å and 6 Ca at 2.29 to 3.16 Å"}, "shortest_distances_of_other_pairs_Å": {"Ca–Al": 2.9}, "lowest_mixture_of_other_formulas": [{"formula": "Ca3Al2N4", "space_group": "P2_12_12_1", "share_of_atoms": 0.643, "formation_energy_eV_per_atom": -1.339, "structure_is_from": "the Materials Project"}, {"formula": "Ca3N2", "space_group": "Ia-3", "share_of_atoms": 0.357, "formation_energy_eV_per_atom": -0.953, "structure_is_from": "the Materials Project"}], "energy_above_that_mixture_meV_per_atom": -8}, "measured": ["Measured: density 2.993 g/cm³ (monoclinic, single crystal, calculated from X-ray cell)."], "structure": {"cell": {"a": 6.854, "b": 6.099, "c": 9.761, "beta": 93.83}, "sites": [["Ca", "4e", 0.076, 0.1419, 0.1495], ["Ca", "4e", 0.3529, 0.7175, 0.8047], ["Ca", "4e", 0.3729, 0.2069, 0.9238], ["Al", "4e", 0.1601, 0.5904, 0.0601], ["N", "4e", 0.1033, 0.0389, 0.3823], ["N", "4e", 0.2585, 0.6242, 0.5288], ["N", "4e", 0.3397, 0.0685, 0.6762]], "relaxed_in": "r²SCAN", "before_relaxation": {"source": "a calculated one from the Materials Project", "space_group": "P2_1/c", "cell": {"a": 6.863, "b": 6.113, "c": 9.783, "beta": 93.81}, "sites": [["Ca", "4e", 0.0754, 0.1418, 0.1497], ["Ca", "4e", 0.3532, 0.7175, 0.8049], ["Ca", "4e", 0.3728, 0.2072, 0.9238], ["Al", "4e", 0.1597, 0.5904, 0.0602], ["N", "4e", 0.1033, 0.0385, 0.3827], ["N", "4e", 0.2583, 0.625, 0.5294], ["N", "4e", 0.3386, 0.068, 0.6764]]}}, "notes_on_the_results": {"notes": ["Through its 5 N, Ca1 shares edges with 5 Ca and 2 Al, and corners with 11 Ca (Ca–N–Ca 93 to 157°) and 3 Al. Through its 5 N, Ca2 shares a face with 1 Ca, edges with 5 Ca and 2 Al, and corners with 10 Ca (Ca–N–Ca 107 to 149°) and 2 Al. Through its 6 N, Ca3 shares a face with 1 Ca, edges with 7 Ca and 2 Al, and corners with 11 Ca (Ca–N–Ca 93 to 157°) and 3 Al. Through its 4 N, Al shares edges with 6 Ca and 1 Al, and corners with 8 Ca.", "Learned potentials relaxed some other structures of this formula and put them higher, and DFT didn't calculate them. The nearest is in space group P6_3/m, and is estimated to lie about 65 meV per atom higher.", "The relaxed crystal is itself among the listed phases, one from the Materials Project, and the Materials Project or the COD lists a sample in its space group.", "No moments survive from a start with parallel spins.", "The band gap is indirect, from a point near k = (0.45, 0.02, 0.39) to Γ. The least direct gap lies at Γ. Here k is in the reciprocal axes of the conventional cell."]}, "run_times": {"relaxation_and_ground_state": ["r²SCAN single point (28 atoms, 24 k-points, spin-polarised): 9 s on 16 vCPUs (AMD EPYC).", "r²SCAN single point (28 atoms, 90 k-points): 28 s on 4 vCPUs (Intel Xeon 6975P-C).", "r²SCAN relaxation (28 atoms, 24 k-points, 5 steps): 16 s on 4 vCPUs (AMD EPYC 9R45).", "r²SCAN single point with band energies (28 atoms, 24 k-points, bands at 67 k-points): 31 s on 16 vCPUs (Intel Xeon).", "r²SCAN single point with band energies, 2 runs (28 atoms, 24 k-points): 23 s (bands at 27 k-points) and 39 s (bands at 53 k-points) on 4 vCPUs (Intel Xeon 6975P-C).", "Together these used 18 vCPU-minutes."]}}